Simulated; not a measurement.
{"formula": "Y2AcS4", "space_group": "Cmcm", "property": "electric field gradients and quadrupole couplings", "method": {"name": "r²SCAN", "program": "dft", "known_error": "In our tests on 74 crystals, 83 quadrupole couplings of various elements lay typically 10% from the measured ones, and within 25% four times in five, though small ones can be far off."}, "notes": ["The gradients are for atoms at rest. Vzz is the tensor's principal value of largest size. A coupling is the size of eQVzz/h, for the isotope's tabulated quadrupole moment Q (Stone, IAEA, INDC(NDS)-0833, 2021). A site's number counts its element's sites in the structure's order.", "We haven't compared a gradient at Ac with measurement, so the known error doesn't cover it.", "The values leave out spin–orbit coupling."], "caution": "Some of these results are doubtful; see the notes after them.", "structure": {"cell": {"a": 3.996, "b": 13.015, "c": 13.358}, "sites": [["Y", "8f", 0, 0.3705, 0.0639], ["Ac", "4c", 0, 0.1194, 0.25], ["S", "4a", 0, 0, 0], ["S", "4c", 0, 0.4507, 0.25], ["S", "8f", 0, 0.2697, 0.6164]], "relaxed_in": "r²SCAN", "starting_structure": "a calculated one from the Alexandria database"}, "values": {"sites": {"Y": {"Vzz_1e21_V_per_m2": -1.59, "asymmetry": 0.33}, "Ac": {"Vzz_1e21_V_per_m2": 24.1, "asymmetry": 0.76}, "S1": {"Vzz_1e21_V_per_m2": 1.33, "asymmetry": 0.86, "Vzz_axis": "at 88° to its shortest bond (to Y)", "isotope": "33S", "quadrupole_coupling_size_MHz": 2.24, "highest_NQR_line_MHz": 1.25}, "S2": {"Vzz_1e21_V_per_m2": -1.2, "asymmetry": 0.81, "Vzz_axis": "along a", "isotope": "33S", "quadrupole_coupling_size_MHz": 2.01, "highest_NQR_line_MHz": 1.11}, "S3": {"Vzz_1e21_V_per_m2": -2.15, "asymmetry": 0.2, "Vzz_axis": "towards a neighbouring Y", "isotope": "33S", "quadrupole_coupling_size_MHz": 3.6, "highest_NQR_line_MHz": 1.81}}}, "ground_state": {"method": "r²SCAN", "program": "dft", "energy_above_hull_meV_per_atom": 2, "magnetic_order": "none"}, "notes_on_the_results": {"notes": ["By Löwdin's projections, S1's p orbital along the axis of Vzz holds 1.60 electrons, and the two across it 1.59 each on average; S2's p orbital along the axis of Vzz holds 1.59 electrons, and the two across it 1.57 each on average; S3's p orbital along the axis of Vzz holds 1.61 electrons, and the two across it 1.56 each on average. These counts move charge from anions to cations, so they compare only between sites with like neighbours, and to about 0.03 electron. In our tests an imbalance of under 0.2 electron followed the gradient poorly.", "At Y and Ac, a coarser mesh of k-points may change the gradient by up to a quarter, or by 0.04 × 10²¹ V/m² where it is small.", "Where the asymmetry is near 1, Vzz's sign and axis say little."]}, "run_times": {"this_property": ["r²SCAN single point with electric field gradients, 2 runs (14 atoms): 19 s (324 k-points) and 42 s (576 k-points) on 16 vCPUs (Intel Xeon).", "r²SCAN single point (14 atoms, 324 k-points): 19 s on 16 vCPUs (Intel Xeon).", "Together these used 21 vCPU-minutes."]}}